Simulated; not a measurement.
{"formula": "CeDyN2", "space_group": "R-3m", "property": "band gap", "method": {"name": "HSE06, without phonons or spin–orbit coupling", "program": "our DFT code", "known_error": "In our tests HSE06 left no gap in two magnets that are measured to have one of about 1 eV or more."}, "notes": ["The calculation keeps the crystal's symmetry, so it could miss a gap that needs orbitals or charges to order, or atoms to pair.", "The remaining notes are on the crystal's structure and ground state.", "Dy is calculated as trivalent, with its 4f electrons held in the core, so their moment and levels are left out. Its PAW file is pslibrary's, regenerated with an added f projector that was set by agreement with VASP.", "r²SCAN leaves the 4f electron of trivalent Ce at the Fermi level, which can make an insulator a metal. A partly filled 4f shell has several states in r²SCAN, and a calculation can end in one that is up to 0.1 eV per atom above the lowest.", "r²SCAN can give a metal moments that are too large, or that the real one lacks, and can choose the wrong order."], "caution": "The crystal's structure or ground state is in some doubt; see the notes after the results.", "structure": {"cell": {"a": 3.518, "c": 17.306}, "sites": [["Ce", "3a", 0, 0, 0], ["Dy", "3b", 0, 0, 0.5], ["N", "6c", 0, 0, 0.2481]], "relaxed_in": "r²SCAN", "starting_structure": "a calculated one from the Alexandria database"}, "values": {"band_gap_eV": 0.0, "sizes_of_the_largest_moments_within_atomic_spheres_μB": {"Ce": 0.84}}, "ground_state": {"method": "r²SCAN", "program": "our DFT code", "energy_above_hull_meV_per_atom": 14, "band_gap_eV": 0.0, "magnetic_order_without_the_4f_moments_of_Dy": "antiferromagnetic", "kind_of_order_is_decided_in_this_method": false}, "notes_on_the_results": {"notes": ["The remaining notes are on the crystal's structure and ground state.", "The magnetic order is undecided, since the lowest states are too close to rank with confidence."]}, "run_times": {"this_property": ["Our DFT code, HSE06 single point with band energies (8 atoms, 128 k-points, bands at 3 k-points, spin-polarised): 5.4 min on 16 vCPUs (Intel Xeon).", "Our DFT code, PBEsol+U single point, 2 runs (8 atoms, 16 k-points, spin-polarised): 7 to 12 s each on 4 vCPUs (Intel Xeon).", "Our DFT code, PBEsol+U search for the lowest filling of the orbitals (8 atoms, 16 k-points, spin-polarised, light settings): 28 s on 4 vCPUs (Intel Xeon).", "Our DFT code, HSE06 single point with band energies, with its SCF unconverged, 2 runs (8 atoms, 128 k-points, bands at 3 k-points, spin-polarised): 1.7 to 2.5 min each on 16 vCPUs.", "Together these used 2.6 vCPU-hours."]}}